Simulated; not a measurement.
{"formula": "MgAlON", "space_group": "Pca2_1", "property": "piezoelectric response", "method": {"name": "r²SCAN, from the Berry phases and stresses of strained cells, the Born charges and the vibrations at Γ, at 0 K", "program": "dft", "known_error": "In our tests of r²SCAN on three crystals like wurtzite, d₃₃ was 2 to 20% from the measured one, and a soft crystal's coefficients, or those whose electrons' and atoms' parts largely cancel, can be much further off."}, "notes": ["The coefficients are the independent ones of one domain, in Voigt's notation, with x along a and y in the plane of a and b. e is for a held strain, and d for a free crystal.", "The remaining notes are on the crystal's structure and ground state.", "The gap in r²SCAN is typically 20 to 30% too narrow, by our tests."], "values": {"largest_longitudinal_e_C_per_m2": 1.59, "largest_longitudinal_d_pC_per_N": 8.9, "largest_shear_d_pC_per_N": 11.2, "size_of_hydrostatic_d_pC_per_N": 1.0, "largest_longitudinal_g_mV_m_per_N": 99.5, "largest_thickness_coupling_k2_percent": 12.0, "largest_shear_thickness_coupling_k2_percent": 13.5, "largest_clamped_film_e31f_C_per_m2": 1.28, "largest_harvesting_figure_GPa": 20.6, "e_C_per_m2": {"e15": 0.41, "e24": 0.44, "e31": 0.67, "e32": 0.69, "e33": -1.59}, "d_pC_per_N": {"d15": 4.5, "d24": 5.7, "d31": 3.8, "d32": 4.1, "d33": -8.9}, "elastic_constants_GPa": {"C11": 294, "C12": 111, "C13": 101, "C22": 277, "C23": 96.7, "C33": 267, "C44": 77.5, "C55": 90.6, "C66": 74.6}}, "structure": {"cell": {"a": 5.525, "b": 6.355, "c": 5.062}, "sites": [["Mg", "4a", 0.0829, 0.1343, 0], ["Al", "4a", 0.0867, 0.6143, 0.0067], ["O", "4a", 0.067, 0.1382, 0.6016], ["N", "4a", 0.0975, 0.6105, 0.6374]], "relaxed_in": "r²SCAN", "starting_structure": "a calculated one from the Open Quantum Materials Database"}, "ground_state": {"method": "r²SCAN", "program": "dft", "energy_above_hull_meV_per_atom": 85, "magnetic_order": "none"}, "notes_on_the_results": {"notes": ["The longitudinal e is largest in size along c, at −1.59 C/m². Of that, +0.25 comes from the electrons with the atoms held, and −1.84 from the atoms' shifts.", "A plate's most nearly longitudinal thickness vibration has a coupling k² of up to 12.0%, with the plate's normal along c. Along it, the static permittivity with the cell held is 7.9, and the stiffness against stretching is 267 GPa. A shear thickness vibration's k² is up to 13.5%, with the normal along (x, y, z) = (0.26, 0.51, 0.82). Its motion is along (x, y, z) = (0.41, 0.73, −0.54), with an e of 0.94 C/m² in size and a stiffness at zero field of 85.6 GPa. The static permittivity along that normal is 7.5.", "In a film that its substrate holds in the plane, the transverse coefficient e₃₁,f, which is the charge on its faces for a stretch in the plane, is up to 1.28 C/m² in size, with the film's normal along c. With that normal, e₃₁,f is +1.28 C/m² for a stretch along (x, y, z) = (1.00, 0.00, 0.00), against +1.26 for one across that. Of the +1.28, −0.27 comes from the electrons with the atoms held, and +1.55 from the atoms' shifts. The harvesting figure e₃₁,f²/ε is up to 20.6 GPa, with the normal along c, where the film's relative permittivity is 8.9.", "In size, the largest longitudinal d is 8.9 pC/N, along c. The largest voltage coefficient g of a plate with electrodes on its faces, which is d over the free crystal's permittivity, both along its normal, is 99.5 mV m/N, along c. The largest shear coefficient of any cut is 11.2 pC/N in size, with the field along (x, y, z) = (0.00, 0.53, 0.85), and the shear in a plane that contains the field. The hydrostatic coefficient, which is the polarisation that an equal pressure on all sides gives, is 1.0 pC/N in size. For a field along the polar axis, in whichever sense gives the larger result, the least of the three principal strain coefficients is −4.1 pC/N."]}, "run_times": {"this_property": ["r²SCAN DFPT Γ-point phonons, permittivity and Born charges with their ground state (16 atoms, 48 k-points, further k-points of its own for the field's response): 43 s on 16 vCPUs (AMD EPYC).", "r²SCAN single point with Berry-phase polarisation, 7 runs (16 atoms, 100 k-points): 24 to 32 s each on 4 vCPUs (AMD EPYC), summing to 3.4 min.", "Together these used 25 vCPU-minutes."]}}